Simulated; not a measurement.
{"formula": "Ni6OF11", "space_group": "Amm2", "property": "band gap and magnetic moments under pressure", "method": {"name": "r²SCAN+U (U = 2.4 eV on Ni), from cells of slightly less and more volume with the shape and atoms relaxed, at 0 K", "program": "dft", "known_error": "In our tests of r²SCAN on nine mostly stiff crystals without moments, the gap's dE/d ln V was on average 1.0 eV from the measured one and its dE/dP 7 meV per GPa, though a soft crystal's error per GPa can be many times that, and those tests say nothing of a magnet's slopes."}, "notes": ["The remaining notes are on the crystal's structure and ground state.", "In our tests on five chlorides and bromides, the gap in r²SCAN with a U was up to 1.5 eV too narrow. We have tested no fluoride, whose gap may be several eV too narrow.", "r²SCAN+U can choose the wrong magnetic order, or give one to a crystal that really has none."], "values": {"gap_slope_with_pressure_meV_per_GPa": -32.1, "gap_slope_with_log_volume_eV": 3.95, "least_direct_gap_slope_with_log_volume_eV": null, "log_moment_slope_with_log_volume": 0.05, "hydrostatic_bulk_modulus_GPa": 123}, "structure": {"cell": {"a": 3.062, "b": 6.621, "c": 19.662}, "sites": [["Ni", "2a", 0, 0, 0], ["Ni", "2a", 0, 0, 0.3286], ["Ni", "2a", 0, 0, 0.6643], ["Ni", "2b", 0.5, 0, 0.1702], ["Ni", "2b", 0.5, 0, 0.4969], ["Ni", "2b", 0.5, 0, 0.8325], ["O", "2a", 0, 0, 0.2316], ["F", "2a", 0, 0, 0.1012], ["F", "2a", 0, 0, 0.4306], ["F", "2a", 0, 0, 0.5632], ["F", "2a", 0, 0, 0.7661], ["F", "2a", 0, 0, 0.8983], ["F", "4e", 0.5, 0.1963, 0.665], ["F", "4e", 0.5, 0.1976, 0.9987], ["F", "4e", 0.5, 0.1982, 0.3325]], "relaxed_in": "r²SCAN+U (U = 2.4 eV on Ni)", "starting_structure": "a calculated one from the Materials Project"}, "ground_state": {"method": "r²SCAN+U", "program": "dft", "energy_above_hull_meV_per_atom": 34, "band_gap_eV": 1.01, "magnetic_order": "antiferromagnetic"}, "notes_on_the_results": {"notes": ["With 2% less and more volume (steps of 0.02 in ln V), and the shape and atoms relaxed, in the same magnetic order, the pressure changes by +2.58 and −2.35 GPa, which is a bulk modulus of 123 GPa. Each 1% of volume changes a by 0.23%, b by 0.38% and c by 0.38%.", "The r²SCAN+U gap changes by −79 meV when squeezed and by +79 meV when stretched, so dE/d ln V is 3.95 eV and dE/dP is −32.1 meV per GPa.", "The least direct gap is given no slope, since the cell folds the bands of a smaller one.", "The integral of the spin density's size, which is 0.71 μB per atom, changes by −0.10% when squeezed and by +0.10% when stretched, so d ln m/d ln V is 0.05."]}, "run_times": {"this_property": ["r²SCAN+U relaxation in a fixed cell, 6 runs (36 atoms, 100 k-points, spin-polarised): from 40 s (2 steps) to 2.7 min (4 steps) on 16 vCPUs, summing to 11 min.", "r²SCAN+U single point with band energies, 3 runs (36 atoms, 100 k-points, spin-polarised): from 63 s (bands at 42 k-points) to 1.9 min (bands at 41 k-points) on 16 vCPUs (Intel Xeon), summing to 4.7 min.", "Together these used 4.3 vCPU-hours."]}}